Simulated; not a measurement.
{"formula": "Ca2NiN2", "space_group": "I4/mmm", "property": "infrared spectrum", "method": {"name": "r²SCAN, from the harmonic vibrations at Γ and the Born charges, with those charges from Berry phases, and with the electronic permittivity in HSE06", "program": "dft", "known_error": "In our tests of r²SCAN on 200 measured infrared and Raman lines of 41 crystals, half of the frequencies were within 1.6% and nine in ten within 7%, soft ones worst, but no intensity was compared with a measurement; none of those tests was on a magnet."}, "notes": ["In our tests HSE06's electronic permittivity was 5% below the measured one in MnO, and 7 to 25% below PBEsol+U's in four oxides.", "By symmetry, the optical modes are 2A1g + 2Eg, seen in Raman spectra alone; and 2A2u + 2Eu, seen in infrared spectra alone.", "The magnetic order has less symmetry than the atoms, and the modes are averaged over its domains, so any splitting that it causes is left out.", "The lines are at their harmonic, transverse frequencies. Stability away from Γ wasn't calculated. Intensities are areas, averaged over directions and for a mole of the formula as it's written. A relative one has the largest as 100, and is null where symmetry forbids the line. Brackets give the direction of the field that is absorbed. Only the main shares of the kinetic energy are given. A line with no motion named may still stretch bonds.", "The remaining notes are on the crystal's structure and ground state.", "r²SCAN can choose the wrong magnetic order, or give one to a crystal that really has none."], "caution": "The crystal's structure or ground state is in some doubt; see the notes after the results.", "structure": {"cell": {"a": 3.558, "c": 12.068}, "sites": [["Ca", "4e", 0, 0, 0.3476], ["Ni", "2a", 0, 0, 0], ["N", "4e", 0, 0, 0.1444]], "relaxed_in": "r²SCAN", "starting_structure": "a measured one from the Crystallography Open Database"}, "values": {"infrared_active_lines": 4, "strongest_line_cm-1": 739, "its_intensity_km_per_mol": 1987, "total_intensity_km_per_mol": 4312, "highest_polar_longitudinal_frequency_cm-1": 859, "lines": [{"frequency_cm-1": 172, "symmetry": "Eg", "relative_intensity": null, "raman_active": true, "kinetic_energy": "Ca 86%"}, {"frequency_cm-1": 193, "symmetry": "Eu (⊥ c)", "relative_intensity": 23, "raman_active": false, "kinetic_energy": "Ni 58%, Ca 42%"}, {"frequency_cm-1": 230, "symmetry": "A2u (∥ c)", "relative_intensity": 31, "raman_active": false, "kinetic_energy": "Ca 52%, Ni 34%"}, {"frequency_cm-1": 262, "symmetry": "A1g", "relative_intensity": null, "raman_active": true, "kinetic_energy": "Ca 100%"}, {"frequency_cm-1": 291, "symmetry": "Eg", "relative_intensity": null, "raman_active": true, "kinetic_energy": "N 86%", "motion": "turns NiN₂ groups"}, {"frequency_cm-1": 327, "symmetry": "Eu (⊥ c)", "relative_intensity": 62, "raman_active": false, "kinetic_energy": "N 83%", "motion": "bends NiN₂ groups"}, {"frequency_cm-1": 739, "symmetry": "A2u (∥ c)", "relative_intensity": 100, "raman_active": false, "kinetic_energy": "N 69%, Ni 31%", "motion": "stretches Ni–N antisymmetrically"}, {"frequency_cm-1": 761, "symmetry": "A1g", "relative_intensity": null, "raman_active": true, "kinetic_energy": "N 100%", "motion": "stretches Ni–N symmetrically"}]}, "ground_state": {"method": "r²SCAN", "program": "dft", "energy_above_hull_meV_per_atom": 0, "magnetic_order": "antiferromagnetic"}, "notes_on_the_results": {"notes": ["The Born charges, as means over directions and each element's atoms, are 2.57 for Ca, 0.05 for Ni and −2.60 for N.", "The remaining notes are on the crystal's structure and ground state.", "Without a U, the gap in r²SCAN of a compound with moments on an open d shell can be several times too narrow."]}, "run_times": {"this_property": ["r²SCAN finite-difference Γ-point phonons with their ground state (10 atoms, 144 k-points, spin-polarised): 3.6 min on 16 vCPUs (AMD EPYC).", "r²SCAN single point with Berry-phase polarisation, 9 runs (10 atoms, 8×8×8 k-mesh, spin-polarised): 26 to 89 s each on 16 vCPUs (AMD EPYC), summing to 7.9 min.", "HSE06 single point (10 atoms, 75 k-points, spin-polarised): 85 s on 16 vCPUs (AMD EPYC).", "HSE06 DFPT permittivity and Born charges with their ground state (10 atoms, 75 k-points, 144-point k-mesh for the field's response in a reduced basis, 3×3×3 k-mesh for the exact exchange in that response, spin-polarised): 32 min on 32 vCPUs (AMD EPYC).", "Together these used 20 vCPU-hours."]}}